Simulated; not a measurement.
{"formula": "Rh2TeO6", "space_group": "P4_2/mnm", "property": "effective masses", "method": {"name": "r²SCAN without spin–orbit coupling or phonons, as the bare bands' conductivity masses, averaged over each edge's carriers at 300 K", "program": "The DFT code and BoltzTraP2 26.3.1", "known_error": "Our tests don't cover masses that fail their checks, or that are from a gap under 0.1 eV."}, "notes": ["Carrier masses, by BoltzTraP2 on the DFT code's bands in r²SCAN without spin–orbit coupling, whose gap is 0.08 eV. They are averaged over the carriers in all of a band edge's valleys at 300 K, with one relaxation time. Below, k is in the reciprocal axes of the conventional cell. The figures in these notes are only a guide, and aren't given as values.", "The remaining notes are on the crystal's structure and ground state.", "The ground state's two gaps alone don't show whether spin–orbit coupling has inverted the bands."], "caution": "Some of these results are doubtful; see the notes after them.", "values": {"electron_mass_mₑ": null, "hole_mass_mₑ": null}, "structure": {"cell": {"a": 4.585, "c": 9.327}, "sites": [["Rh", "4e", 0, 0, 0.3331], ["Te", "2a", 0, 0, 0], ["O", "4f", 0.3017, 0.3017, 0], ["O", "8j", 0.3094, 0.3094, 0.3373]], "relaxed_in": "r²SCAN", "starting_structure": "a calculated one from the Materials Project"}, "ground_state": {"method": "r²SCAN", "program": "dft", "energy_above_hull_meV_per_atom": 4, "magnetic_order": "none"}, "notes_on_the_results": {"notes": ["Electrons, whose edge lies at M: 0.54 mₑ in the ab plane and 6.03 along c, with a harmonic mean of 0.78. Their density-of-states mass, with all bands and valleys, is 2.20 mₑ. Two bands meet at the edge.", "Holes, whose edge lies at a point near k = (0.19, 0.19, 0): 2.73 mₑ in the ab plane and 6.28 along c, with a harmonic mean of 3.36. Their density-of-states mass, with all bands and valleys, is 7.46 mₑ. At the edge's own wavevector, the next band lies 0.35 eV lower. Among the states within 0.1 eV of the edge, that vertical distance falls to about 0.02 eV.", "With a gap under 0.1 eV the masses are unsure, since a slight error in the levels could close it, or change a light mass greatly.", "The remaining notes are on the crystal's structure and ground state.", "In r²SCAN, a gap as narrow as this crystal's is often half the real one, or less."]}, "run_times": {"this_property": ["r²SCAN single point with band energies, 2 runs (18 atoms, 128 k-points): 8 s (bands at 2 k-points) and 17 s (bands at 40 k-points) on 4 vCPUs (AMD EPYC).", "r²SCAN single point with band energies, 5 runs (18 atoms, 128 k-points): from 12 s (bands at 255 k-points) to 18 s (bands at 320 k-points) on 16 vCPUs (AMD EPYC), summing to 70 s.", "BoltzTraP2, band interpolation and Boltzmann transport (18 atoms, 6 bands, 722 irreducible k-points): 25 s on 4 vCPUs (AMD EPYC).", "Together these used 22 vCPU-minutes."]}}